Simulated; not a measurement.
{"formula": "Ca3SiO", "space_group": "Imma", "property": "self-trapping of a carrier as a small polaron", "of": {"carrier": "electron"}, "method": {"name": "r²SCAN supercell at one k-point, searched from several distortions in PBEsol, with the carrier's self-interaction avoided by taking its energy from an orbital of the distorted, neutral cell and its forces from a run with a twentieth of it", "program": "VASP 6.6.1, with our DFT code for the permittivities", "known_error": "In 34 cases in oxides and halides, of which only three were free holes, it agreed with measurement on whether a carrier traps itself."}, "notes": ["A starting distortion around a single atom was calculated for Ca, and for no other element.", "The remaining notes are on the crystal's structure and ground state.", "A measured crystal that otherwise matches it is reported with a distortion to a lower symmetry, which the calculated one lacks."], "caution": "The crystal's structure or ground state is in some doubt; see the notes after the results.", "structure": {"cell": {"a": 6.636, "b": 9.387, "c": 6.659}, "sites": [["Ca", "4e", 0, 0.25, 0.0361], ["Ca", "8g", 0.25, 0.5184, 0.25], ["Si", "4e", 0, 0.25, 0.501], ["O", "4a", 0, 0, 0]], "relaxed_in": "r²SCAN", "starting_structure": "a calculated one from the Materials Project"}, "values": {"trapping_energy_eV": 0.0}, "ground_state": {"method": "r²SCAN", "program": "our DFT code", "energy_above_hull_meV_per_atom": 0, "magnetic_order": "none"}, "notes_on_the_results": {"notes": ["The supercell has 60 atoms, and its images lie 11.5 Å apart. In that cell, at one mean-value k-point, away from Γ, VASP relaxed three starting distortions with PBEsol, in which none bound the electron, and then the likeliest of them with r²SCAN. In r²SCAN, at that k-point, the undistorted cell's lowest empty orbital is 96% on Ca, counting only what lies within spheres about the atoms, which would miss much of it if it is s-like.", "No self-trapped electron was found. From the likeliest starting structure it spread too far to count as localised in both functionals, even when the forces that it exerts on the atoms were artificially increased. So the trapping energy is given as 0. A large polaron, wider than the cell, isn't ruled out.", "The remaining notes are on the crystal's structure and ground state.", "In r²SCAN, a gap as narrow as this crystal's is often half the real one, or less."]}, "run_times": {"this_property": ["Our DFT code, r²SCAN single point (10 atoms, 48 k-points): 4 s on 4 vCPUs (AMD EPYC).", "Our DFT code, r²SCAN DFPT permittivity and Born charges with their ground state (10 atoms, 48 k-points): 64 s on 16 vCPUs (AMD EPYC).", "Our DFT code, r²SCAN DFPT Γ-point phonons with their ground state (10 atoms, 48 k-points): 5.3 min on 16 vCPUs (AMD EPYC)."]}}